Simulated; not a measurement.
{"formula": "Zr2TiNi2Pd2As4", "space_group": "Pm", "property": "electric field gradients and quadrupole couplings", "method": {"name": "r²SCAN", "program": "our DFT code", "known_error": "In our tests on 74 crystals, 83 quadrupole couplings of various elements lay typically 10% from the measured ones, and within 25% four times in five, though small ones can be far off."}, "notes": ["The gradients are for atoms at rest. Vzz is the tensor's principal value of largest size. A coupling is the size of eQVzz/h, for the isotope's tabulated quadrupole moment Q (Stone, IAEA, INDC(NDS)-0833, 2021). A site's number counts its element's sites in the structure's order."], "caution": "Some of these results are doubtful; see the notes after them.", "values": {"sites": {"Zr1": {"Vzz_1e21_V_per_m2": -1.63, "asymmetry": 0.12, "isotope": "91Zr", "quadrupole_coupling_size_MHz": 6.94, "highest_NQR_line_MHz": 2.08}, "Zr2": {"Vzz_1e21_V_per_m2": -4.99, "asymmetry": 0.82, "isotope": "91Zr", "quadrupole_coupling_size_MHz": 21.2, "highest_NQR_line_MHz": 5.79}, "Ti": {"Vzz_1e21_V_per_m2": -1.53, "asymmetry": 0.64, "isotope": "49Ti", "quadrupole_coupling_size_MHz": 9.15, "highest_NQR_line_MHz": 1.88}, "Ni1": {"Vzz_1e21_V_per_m2": -1.67, "asymmetry": 0.22, "isotope": "61Ni", "quadrupole_coupling_size_MHz": 6.55, "highest_NQR_line_MHz": 3.3}, "Ni2": {"Vzz_1e21_V_per_m2": 1.15, "asymmetry": 0.07, "isotope": "61Ni", "quadrupole_coupling_size_MHz": 4.5, "highest_NQR_line_MHz": 2.25}, "Pd1": {"Vzz_1e21_V_per_m2": null}, "Pd2": {"Vzz_1e21_V_per_m2": null}, "As1": {"Vzz_1e21_V_per_m2": -15.7, "asymmetry": 0.77, "Vzz_axis": "at 44° to its shortest bond (to Ni)", "isotope": "75As", "quadrupole_coupling_size_MHz": 118, "highest_NQR_line_MHz": 64.6}, "As2": {"Vzz_1e21_V_per_m2": -4.16, "asymmetry": 0.48, "Vzz_axis": "along b", "isotope": "75As", "quadrupole_coupling_size_MHz": 31.3, "highest_NQR_line_MHz": 16.3}, "As3": {"Vzz_1e21_V_per_m2": 4.95, "asymmetry": 0.61, "Vzz_axis": "at 57° to its shortest bond (to Ni)", "isotope": "75As", "quadrupole_coupling_size_MHz": 37.3, "highest_NQR_line_MHz": 19.8}, "As4": {"Vzz_1e21_V_per_m2": 11.5, "asymmetry": 0.26, "Vzz_axis": "towards a neighbouring Ni", "isotope": "75As", "quadrupole_coupling_size_MHz": 86.5, "highest_NQR_line_MHz": 43.8}}}, "structure": {"cell": {"a": 6.414, "b": 3.827, "c": 7.469, "beta": 90.97}, "sites": [["Zr", "1a", 0, 0, 0], ["Zr", "1b", 0.4458, 0.5, 0.4978], ["Ti", "1a", 0.5055, 0, 0.8626], ["Ni", "1a", 0.1176, 0, 0.6313], ["Ni", "1b", 0.8339, 0.5, 0.7361], ["Pd", "1a", 0.6082, 0, 0.2481], ["Pd", "1b", 0.3195, 0.5, 0.1229], ["As", "1a", 0.1846, 0, 0.3239], ["As", "1a", 0.7439, 0, 0.573], ["As", "1b", 0.2131, 0.5, 0.7965], ["As", "1b", 0.7131, 0.5, 0.0383]], "relaxed_in": "r²SCAN", "starting_structure": "a calculated one from the Open Quantum Materials Database"}, "ground_state": {"method": "r²SCAN", "program": "our DFT code", "energy_above_hull_meV_per_atom": 32, "magnetic_order": "none"}, "notes_on_the_results": {"notes": ["In 10²¹ V/m², Vzz comes out as −3.81 (asymmetry 0.29) at Pd1 and +2.7 (asymmetry 0.38) at Pd2. That isn't given as a value, since it's what is left of large parts that cancel, on which our codes have disagreed.", "By Löwdin's projections, As1's p orbital along the axis of Vzz holds 1.36 electrons, and the two across it 1.21 each on average; As3's p orbital along the axis of Vzz holds 1.31 electrons, and the two across it 1.33 each on average; As4's p orbital along the axis of Vzz holds 1.24 electrons, and the two across it 1.33 each on average. These counts move charge from anions to cations, so they compare only between sites with like neighbours, and to about 0.03 electron. In our tests an imbalance of under 0.2 electron followed the gradient poorly.", "The gradient at Ni1 and Ni2 is less sure than the known error says. In our repeats of gradients over 0.3 × 10²¹ V/m² that passed our other checks, our DFT code's and VASP's sizes differed by over a quarter at 17 of 48 sites of Ni and 12 of 44 of Ir, against 4% of all others.", "At Zr1, Zr2, Ti, Ni1 and Ni2, a coarser mesh of k-points may change the gradient by up to a quarter, or by 0.04 × 10²¹ V/m² where it is small.", "Where the asymmetry is near 1, Vzz's sign and axis say little."]}, "run_times": {"this_property": ["Our DFT code, r²SCAN single point with electric field gradients, 2 runs (11 atoms): 14 s (480 k-points) and 43 s (1,008 k-points) on 16 vCPUs.", "Our DFT code, r²SCAN single point (11 atoms, 480 k-points): 20 s on 16 vCPUs (AMD EPYC).", "Together these used 21 vCPU-minutes."]}}